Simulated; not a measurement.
{"formula": "SrCaSi", "space_group": "F-43m", "property": "relaxed structure and formation energy", "method": {"name": "r²SCAN", "program": "dft", "known_error": "On alloys and other crystals with few anions or none in our tests, it missed measured formation enthalpies by 0.05 eV per atom and volumes by 1.5% on average. Its competing phases and elements may have used any of our builds. Put on one zero, their energies agreed within 0.13 meV per atom in nine of ten, but about one magnetic run in fifty ended in another state."}, "notes": ["A learned potential took the relaxation's first steps, and DFT finished it. No distortion of lower symmetry was looked for, except any that an order of spins or orbitals brings, so the crystal may be unstable against one.", "The hull is built from a list of measured and predicted phases of these elements, in the same method. Most of those were relaxed by a learned potential and then loosely by DFT, which in a few left the potential's cell as it was.", "The formation energy is relative to fcc Sr (ferromagnetic in r²SCAN, unlike the real metal; the moments lower that metal by about 8 meV per Sr atom), fcc Ca and diamond Si."], "caution": "Some of these results are doubtful; see the notes after them.", "structure": {"cell": {"a": 7.401}, "sites": [["Sr", "4a", 0, 0, 0], ["Ca", "4b", 0.5, 0.5, 0.5], ["Si", "4c", 0.25, 0.25, 0.25]], "relaxed_in": "r²SCAN", "before_relaxation": {"source": "a calculated one from the Open Quantum Materials Database", "space_group": "F-43m", "cell": {"a": 7.401}, "sites": [["Sr", "4a", 0, 0, 0], ["Ca", "4b", 0.5, 0.5, 0.5], ["Si", "4c", 0.25, 0.25, 0.25]]}}, "values": {"formation_energy_eV_per_atom": -0.485, "energy_above_hull_meV_per_atom": 62, "cohesive_energy_eV_per_atom": 3.33, "band_gap_eV": 0.66, "gap_is_direct": true, "least_direct_gap_eV": 0.66, "density_g_per_cm3": 2.55, "volume_Å3_per_atom": 33.78, "magnetic_order": "none", "dimensions_of_bonding": 3, "is_polar": false, "nearest_neighbours_Å": {"Ca–Si": 3.2, "Sr–Si": 3.2}, "neighbours": {"Sr": "4 Si at 3.20 Å and 6 Ca at 3.70 Å", "Ca": "4 Si at 3.20 Å and 6 Sr at 3.70 Å", "Si": "4 Sr at 3.20 Å and 4 Ca at 3.20 Å"}, "lowest_mixture_of_other_formulas": [{"formula": "Sr5Ca3Si4", "space_group": "Pm", "share_of_atoms": 0.667, "formation_energy_eV_per_atom": -0.522, "structure_is_from": "the Materials Project"}, {"formula": "SrCa3Si2", "space_group": "Pmc2_1", "share_of_atoms": 0.333, "formation_energy_eV_per_atom": -0.54, "structure_is_from": "Alexandria"}], "energy_above_that_mixture_meV_per_atom": 42}, "measured": ["Measured on SrCaSi (Pnma): volume 30.63 Å³/atom (diffraction)."], "notes_on_the_results": {"notes": ["With a gap as narrow as this crystal's, r²SCAN can put the wrong valley lowest, as it does in Ge.", "The crystal lies 62 meV per atom above another structure of this formula, a measured one (COD 1528697) in space group Pnma. That structure has a formation energy of −0.547 eV per atom and 30.3 Å³ per atom, and is listed with 12 atoms in its primitive cell. On its own mesh of k-points, that structure's gap is 0.7 eV in r²SCAN (a full calculation, which looks between those k-points, may find it up to 1 eV narrower, or closed).", "No moments survive from a start with parallel spins.", "The band gap is direct, at X.", "At its size, the gap in r²SCAN is typically 20 to 40% too narrow, by our tests, and can be under half the real one."]}, "run_times": {"relaxation_and_ground_state": ["The learned potential PET-MAD, first guess at the structure, which DFT may not use (3 atoms): 10 s on 4 vCPUs (AMD EPYC).", "r²SCAN single point, 2 runs (3 atoms): 5 s (7×7×7 k-mesh) and 6 s (5×5×5 k-mesh, spin-polarised) on 4 vCPUs (Intel Xeon).", "r²SCAN relaxation (3 atoms, 6×6×6 k-mesh, 3 steps): 7 s on 4 vCPUs (Intel Xeon).", "r²SCAN single point with band energies, 2 runs (3 atoms, 6×6×6 k-mesh): 5 s (bands at 3 k-points) and 7 s (bands at 53 k-points) on 4 vCPUs (Intel Xeon).", "Together these used 2.7 vCPU-minutes."]}}